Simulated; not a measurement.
{"formula": "HfSn2F8", "space_group": "C2/m", "property": "refractive index and optical absorption", "method": {"name": "r²SCAN+rVV10 by independent particles, moved to HSE06's gap, without excitons, local fields, phonons or spin–orbit coupling", "program": "dft", "known_error": "In our tests on 54 crystals with direct gaps over 1.2 eV, it missed the refractive index measured below the gap by 3% on average, while Abbe numbers were about a quarter too high, and absorption near the edge was often only half the measured."}, "notes": ["Local fields would lower the index and the absorption most for light polarised perpendicular to its layers. In our tests on four layered semiconductors, that index less the one within the layers was 0.2 to 0.6 too high, so a large birefringence may be half the real one, and a small one many times too small or of the wrong sign.", "The onsets rest on HSE06's gap, which is too narrow in such halides, and leave out excitons, which lower a real edge and so take back part of that error. In our tests on five, that gap lay from 1.5 eV under the measured edge of absorption to 0.3 above it.", "Coordinates of k are in the reciprocal axes of the conventional cell.", "The remaining notes are on the crystal's structure and ground state.", "The gap of a halide in r²SCAN+rVV10 is typically 25 to 35% too narrow, by our tests."], "structure": {"cell": {"a": 9.391, "b": 7.44, "c": 5.437, "beta": 105.53}, "sites": [["Hf", "2a", 0, 0, 0], ["Sn", "4i", 0.3624, 0, 0.6987], ["F", "4i", 0.1253, 0, 0.7538], ["F", "4i", 0.3922, 0, 0.0929], ["F", "8j", 0.126, 0.1922, 0.2092]], "relaxed_in": "r²SCAN+rVV10", "starting_structure": "a calculated one from the Alexandria database"}, "values": {"refractive_index_at_long_wavelengths": 1.68, "electronic_permittivity": 2.84, "refractive_index_at_589_nm": 1.72, "refractive_index_at_589_nm_by_polarisation": {"at 31° from c": 1.68, "along b": 1.71, "at 15° from a": 1.76}, "birefringence_at_long_wavelengths": 0.061, "birefringence_at_589_nm": 0.077, "abbe_number": 29, "onset_of_direct_absorption_at_1_per_μm_eV": 5.38, "onset_above_band_gap_eV": 0.33, "onset_of_direct_absorption_at_10_per_μm_eV": 5.39, "direct_absorption_at_589_nm_per_μm": 0, "efficiency_of_an_ideal_solar_cell_0.5_μm_thick_by_direct_absorption_percent": 0.0}, "ground_state": {"method": "r²SCAN+rVV10", "program": "dft", "energy_above_hull_meV_per_atom": 44, "magnetic_order": "none"}, "notes_on_the_results": {"notes": ["Every transition is moved up by 0.74 eV, which makes the least direct gap 5.38 eV, as in HSE06. The band gap in HSE06 is 5.06 eV, and without phonons nothing is absorbed between the two.", "The transition across r²SCAN+rVV10's least direct gap, at the zone-boundary point k = (0.5, 0.5, −0.5), is allowed: its Kane energy 2|p|²/m is 3.30 eV, as a mean over polarisations.", "Some polarisation reaches 1 per μm at 5.38 eV, and at 5.65 eV all of them do, a spread of 0.27 eV. The first polarisation lies at 29° from a and the last at 42° from c, 88° apart.", "Up to 12 eV, the mean ε₂, smoothed, has peaks of 3.3 at 6.1 eV, 3.0 at 6.7 eV and 4.2 at 10.0 eV."]}, "run_times": {"this_property": ["HSE06 single point with band energies (11 atoms, 32 k-points, bands at 1 k-point): 12 s on 16 vCPUs (AMD EPYC).", "r²SCAN+rVV10 single point with independent-particle optics, 2 runs (11 atoms, 105 k-points): 22 s (1 k-point for the optics, 29 empty bands) and 4.2 min (43 empty bands) on 4 vCPUs (AMD EPYC).", "Together these used 21 vCPU-minutes."]}}